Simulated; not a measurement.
{"formula": "ZrAu3Al2", "space_group": "P6_3/mmc", "property": "Mössbauer parameters", "of": {"nucleus": "197Au"}, "method": {"name": "r²SCAN", "program": "dft", "known_error": "Those of linear gold(I) were 11 to 38% too small, and those of square-planar gold(III) up to 1.9 mm/s off, most of all where the measured one is near zero."}, "notes": ["Spin–orbit coupling is left out, which can move the gradients at and beside Au. In our tests it moved some heavy elements' by next to nothing, and Bi's in Bi₂Se₃ by over half.", "The line was fitted to shifts from −1.47 to +2.45 mm/s, so one outside that range may be further off."], "values": {"sites": {"Au1": {"isomer_shift_mm_per_s": null, "quadrupole_splitting_mm_per_s": -1.55, "Vzz_1e21_V_per_m2": -14.6, "asymmetry": 0, "Vzz_axis": "along c (towards a neighbouring Zr)"}, "Au2": {"isomer_shift_mm_per_s": null, "quadrupole_splitting_mm_per_s": 1.02, "Vzz_1e21_V_per_m2": 9.63, "asymmetry": 0, "Vzz_axis": "along c (along its bonds to Al and Au)"}}}, "structure": {"cell": {"a": 4.422, "c": 12.433}, "sites": [["Zr", "2b", 0, 0, 0.25], ["Au", "2a", 0, 0, 0], ["Au", "4f", "1/3", "2/3", 0.1344], ["Al", "4f", "1/3", "2/3", 0.5905]], "relaxed_in": "r²SCAN", "starting_structure": "a calculated one from the Alexandria database"}, "ground_state": {"method": "r²SCAN", "program": "dft", "energy_above_hull_meV_per_atom": 49, "magnetic_order": "none"}, "notes_on_the_results": {"notes": ["The parameters are for atoms at rest. Velocities are for the γ ray of 77.3 keV. The splitting has the sign of eQVzz, for the ground level's tabulated quadrupole moment Q of +547 mb (Stone, IAEA, INDC(NDS)-0833, 2021). A site's number counts its element's sites in the structure's order.", "At Au1 the isomer shift comes out as +1.38 mm/s.", "At Au2 the isomer shift comes out as +4.40 mm/s.", "By Löwdin's projections in the DFT code, Au1's d orbitals hold 9.62 electrons, and dxy + dx²−y² − (dxz + dyz)/2 − dz² is 0.00, with z along the axis of Vzz; Au2's d orbitals hold 9.55 electrons, and dxy + dx²−y² − (dxz + dyz)/2 − dz² is −0.01, with z along the axis of Vzz. These counts move charge from anions to cations, so they compare only between sites with like neighbours, and to about 0.03 electron. A positive imbalance makes Vzz more positive, but uneven p orbitals, which aren't counted, often outweigh it.", "The isomer shift is against a source in Pt, from the density at the nucleus by a straight line that is fitted to the measured shifts of 12 sites. It misses those by nearly a fifth of their range, so the shift isn't given as a value."]}, "run_times": {"this_property": ["r²SCAN single point with electric field gradients (12 atoms, 1,125 k-points): 57 s on 4 vCPUs (Intel Xeon).", "r²SCAN single point with electric field gradients on a coarser k-mesh as a check (12 atoms, 484 k-points): 26 s on 4 vCPUs (Intel Xeon).", "r²SCAN single point (12 atoms, 484 k-points): 22 s on 4 vCPUs (AMD EPYC).", "Together these used 7.0 vCPU-minutes."]}}